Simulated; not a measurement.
{"formula": "Ba2MnGe2O7", "space_group": "P-42_1m", "property": "relaxed structure and formation energy", "method": {"name": "r²SCAN+U (U = 1.7 eV on Mn)", "program": "dft", "known_error": "On oxides and halides with a U in our tests, it missed measured formation enthalpies by 0.03 eV per atom and volumes by 1% on average. Its competing phases and elements may have used any of our builds. Put on one zero, their energies agreed within 0.13 meV per atom in nine of ten, but about one magnetic run in fifty ended in another state."}, "notes": ["A learned potential took the relaxation's first steps, and DFT finished it. No distortion of lower symmetry was looked for, except any that an order of spins or orbitals brings, so the crystal may be unstable against one.", "The hull is built from a list of measured and predicted phases of these elements, in the same method. Most of those were relaxed by a learned potential and then loosely by DFT, which in a few left the potential's cell as it was.", "The energies of the metals with a U, and of O₂, F₂ and Cl₂, each have a shift that is fitted to measured formation enthalpies.", "A label such as O1 counts that element's sites, in the structure's order.", "The formation energy is relative to bcc Ba, Mn's fitted energy, diamond Ge and O₂'s fitted energy.", "Our list of phases has no other structure of this formula, so none was compared.", "The relaxed crystal is itself among the listed phases, one from the Materials Project.", "In our tests on oxides of divalent Mn or Ni, the gap in r²SCAN with a U was mostly too narrow, by up to 1.8 eV.", "r²SCAN+U can choose the wrong magnetic order, or give one to a crystal that really has none."], "structure": {"cell": {"a": 8.522, "c": 5.531}, "sites": [["Ba", "4e", 0.1656, 0.6656, 0.4922], ["Mn", "2a", 0, 0, 0], ["Ge", "4e", 0.361, 0.861, 0.0448], ["O", "2c", 0, 0.5, 0.8372], ["O", "4e", 0.3618, 0.8618, 0.7329], ["O", "8f", 0.0784, 0.1891, 0.8062]], "relaxed_in": "r²SCAN+U (U = 1.7 eV on Mn)", "before_relaxation": {"source": "a calculated one from the Materials Project", "space_group": "P-42_1m", "cell": {"a": 8.623, "c": 5.616}, "sites": [["Ba", "4e", 0.1655, 0.6655, 0.4921], ["Mn", "2a", 0, 0, 0], ["Ge", "4e", 0.3606, 0.8606, 0.046], ["O", "2c", 0, 0.5, 0.8345], ["O", "4e", 0.3607, 0.8607, 0.7351], ["O", "8f", 0.0784, 0.1887, 0.8051]]}}, "values": {"formation_energy_eV_per_atom": -2.513, "energy_above_hull_meV_per_atom": 0, "band_gap_eV": 2.61, "gap_is_direct": false, "least_direct_gap_eV": 2.65, "density_g_per_cm3": 4.85, "volume_Å3_per_atom": 16.74, "magnetic_order": "antiferromagnetic", "kind_of_order_is_decided_in_this_method": true, "net_moment_μB_per_formula_unit": 0.0, "dimensions_of_bonding": 3, "is_polar": false, "nearest_neighbours_Å": {"Ge–O": 1.73, "Mn–O": 2.05, "Ba–O": 2.71}, "neighbours": {"Ba": "8 O at 2.71 to 2.98 Å", "Mn": "4 O at 2.05 Å [MnO₄ tetrahedron, angles 106 to 117°]", "Ge": "4 O (1 at 1.73, 2 at 1.76 and 1 at 1.80 Å) [GeO₄ tetrahedron, angles 101 to 118°]", "O1": "2 Ge at 1.80 Å (137° apart) and 2 Ba at 2.76 Å", "O2": "1 Ge at 1.73 Å and 3 Ba (1 at 2.71 and 2 at 2.88 Å)", "O3": "1 Ge at 1.76 Å, 1 Mn at 2.05 Å (Ge–O–Mn 120°) and 2 Ba at 2.74 and 2.98 Å"}, "shortest_distances_of_other_pairs_Å": {"Mn–Ge": 3.31, "Ge–Ge": 3.35, "Ba–Ge": 3.42, "Ba–Ba": 3.99}, "lowest_mixture_of_other_formulas": [{"formula": "BaGeO3", "space_group": "C2/c", "share_of_atoms": 0.833, "formation_energy_eV_per_atom": -2.59, "structure_is_from": "OQMD"}, {"formula": "MnO", "space_group": "Fm-3m", "share_of_atoms": 0.167, "formation_energy_eV_per_atom": -1.97, "structure_is_from": "the Materials Project"}], "energy_above_that_mixture_meV_per_atom": -26}, "notes_on_the_results": {"notes": ["Through its 8 O, Ba shares a face with 1 Ba, edges with 4 Ba and 3 Ge, and corners with 4 Mn and 3 Ge. Through its 4 O, Mn shares corners with 8 Ba and 4 Ge. Through its 4 O, Ge shares edges with 3 Ba, and corners with 3 Ba, 2 Mn and 1 Ge (Ge–O–Ge 137°).", "Occupations of the d shells' natural orbitals, out of 1 for each spin, with U = 1.7 eV on Mn: Mn, majority 1.00, 0.99 × 4 and minority 0.08, 0.06 × 2, 0.04, 0.03.", "The band gap is indirect, from M to Γ. The least direct gap lies at Γ."]}, "run_times": {"relaxation_and_ground_state": ["The learned potential PET-OMat, first guess at the structure, which DFT may not use (24 atoms): 18 s on 4 vCPUs (AMD EPYC).", "r²SCAN+U single point, 9 runs (spin-polarised): from 22 s (24 atoms, 16 k-points, light settings) to 87 s (24 atoms, 90 k-points) on 4 vCPUs (Intel Xeon), summing to 6.5 min.", "r²SCAN+U relaxation (24 atoms, 24 k-points, spin-polarised, 6 steps): 30 s on 4 vCPUs (AMD EPYC 9R45).", "r²SCAN+U single point with band energies, 2 runs (24 atoms, 90 k-points, spin-polarised): 87 s (bands at 6 k-points) and 2.2 min (bands at 27 k-points) on 4 vCPUs (Intel Xeon).", "Together these used 44 vCPU-minutes."]}}